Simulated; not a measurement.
{"formula": "Sr2CuPdO4", "space_group": "P4/mmm", "property": "altermagnetism and spin splitting", "method": {"name": "r²SCAN+U (U = 3 eV on Cu)", "program": "dft", "known_error": "Its classing of a given order agreed with a second analysis for all 137 antiferromagnets in our tests, so it is as sure as the calculated order and structure."}, "notes": ["These values belong to the calculated collinear order, which may well not be the real one, and another order would have others.", "The remaining notes are on the crystal's structure and ground state.", "In our tests on ten oxides and oxychlorides of divalent Cu, the gap in r²SCAN with a U missed measured ones by 0.4 eV on average, and was from 1.0 too narrow to 0.4 too wide.", "r²SCAN+U can choose the wrong magnetic order, or give one to a crystal that really has none.", "Where Cu is beyond divalent, the gap and the moments can be false: r²SCAN with a U gave both to LaCuO₃, whose films are paramagnetic metals (Wang et al., arXiv:2504.07369, 2025)."], "structure": {"cell": {"a": 5.628, "c": 3.442}, "sites": [["Sr", "2e", 0, 0.5, 0.5], ["Cu", "1a", 0, 0, 0], ["Pd", "1c", 0.5, 0.5, 0], ["O", "4j", 0.2431, 0.2431, 0]], "relaxed_in": "r²SCAN+U (U = 3 eV on Cu)", "starting_structure": "a calculated one, made by putting other elements into a structure from the Materials Project or the Crystallography Open Database and relaxing it with the learned potential PET-OMat"}, "values": {"is_altermagnet": false, "largest_spin_moment_within_a_sphere_μB": 0.59}, "ground_state": {"method": "r²SCAN+U", "program": "dft", "energy_above_hull_meV_per_atom": 39, "magnetic_order": "antiferromagnetic"}, "notes_on_the_results": {"notes": ["In the calculated order, spins are parallel out to 3.44 Å, and opposed in half of the Cu–Cu pairs at 5.63 Å and in half at 6.60 Å. The real crystal's pattern can be another.", "It isn't an altermagnet, since a translation takes one spin's atoms to the other's, which makes the two spins' bands the same at every k-point. None of the orders that were searched is one."]}}